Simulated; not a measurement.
{"formula": "C18H20Ag2N4O6S2", "space_group": "P-1", "property": "band gap", "method": {"name": "HSE06, without phonons or spin–orbit coupling, but for the values that name the coupling", "program": "dft", "known_error": "In our tests on 80 compounds of Cu or Ag, HSE06 missed the measured gap by 0.35 eV on average, and was usually too narrow."}, "notes": ["HSE06's band edges were sought on its k-mesh, at points where the ground state's bands lie at or near their edges, and where its own levels pointed to a narrower gap. So a place that symmetry doesn't fix is usually taken from those bands, and is only rough.", "Coordinates of k are in the reciprocal axes of the conventional cell."], "structure": {"cell": {"a": 7.318, "b": 7.599, "c": 9.796, "alpha": 109.76, "beta": 94, "gamma": 93.53}, "sites": [["Ag", "2i", 0.0564, 0.1066, 0.1651], ["C", "2i", 0.0562, 0.9345, 0.4453], ["C", "2i", 0.2182, 0.4858, 0.1552], ["C", "2i", 0.2073, 0.3715, 1.0086], ["C", "2i", 0.2458, 1.0229, 0.4403], ["C", "2i", 0.3278, 0.826, 0.9856], ["C", "2i", 0.3745, 0.4996, 0.2495], ["C", "2i", 0.3523, 0.2682, 0.9514], ["C", "2i", 0.4939, 0.721, 0.9544], ["C", "2i", 0.4858, 0.6074, 0.8092], ["O", "2i", 0.1547, 0.4775, 0.6661], ["O", "2i", 0.3039, 0.9309, 0.1096], ["O", "2i", 0.328, 0.732, 0.6158], ["N", "2i", 0.2099, 0.7947, 0.8657], ["N", "2i", 0.235, 0.1819, 0.3868], ["H", "2i", 0.0188, 0.1086, 0.664], ["H", "2i", 0.0724, 0.8069, 0.4709], ["H", "2i", 0.1029, 0.562, 0.1987], ["H", "2i", 0.0833, 0.3614, 0.9382], ["H", "2i", 0.1935, 0.2938, 0.4658], ["H", "2i", 0.3235, 0.9204, 0.3657], ["H", "2i", 0.3217, 0.0669, 0.549], ["H", "2i", 0.3816, 0.5856, 0.3639], ["H", "2i", 0.3639, 0.2206, 0.3687], ["H", "2i", 0.3444, 0.1783, 0.838], ["S", "2i", 0.282, 0.6446, 0.7208]], "relaxed_in": "r²SCAN+rVV10", "starting_structure": "a measured one from the Crystallography Open Database"}, "values": {"band_gap_eV": 3.65, "gap_type": "direct", "valence_top_at": "near k = (−0.24, 0.06, 0.34)", "conduction_bottom_at": "near k = (−0.24, 0.06, 0.34)", "least_direct_gap_eV": 3.65, "band_gap_with_spin_orbit_eV": 3.63}, "ground_state": {"method": "r²SCAN+rVV10", "program": "dft", "energy_above_hull_meV_per_atom": 240, "band_gap_eV": 2.51, "magnetic_order": "none"}, "notes_on_the_results": {"notes": ["The valence bands are as high at the zone-boundary point k = (0, 0.5, 0), to within 0.01 eV.", "The gap with spin–orbit coupling is HSE06's, less the 0.02 eV that the coupling takes from the gap in r²SCAN on this structure.", "The remaining notes are on the crystal's structure and ground state.", "Its volume ends 5% smaller than in the measured structure from which it began. The calculation leaves out thermal and zero-point expansion."]}, "run_times": {"this_property": ["HSE06 single point with band energies (52 atoms, 24 k-points, bands at 6 k-points): 45 s on 32 vCPUs (AMD EPYC).", "r²SCAN single point, 2 runs (52 atoms): 11 s (24 k-points) and 27 s (96 k-points) on 16 vCPUs (AMD EPYC).", "r²SCAN single point with band energies, 3 runs (52 atoms, 24 k-points): from 12 s (bands at 15 k-points) to 32 s (bands at 107 k-points) on 16 vCPUs (AMD EPYC), summing to 60 s.", "r²SCAN+SOC single point with band energies (52 atoms, 24 k-points, with a search for the band edges over many further k-points): 38 s on 16 vCPUs (AMD EPYC).", "Together these used 60 vCPU-minutes.", "Of these, the runs added for a study of the band edges with spin–orbit coupling (methods run: r²SCAN, r²SCAN+SOC) used 36 vCPU-minutes.", "A calculation may also rest on runs that weren't added for it."]}}